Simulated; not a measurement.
{"formula": "Ti3GeC2", "space_group": "P6_3/mmc", "property": "the optical frequencies, with the atoms that move in each", "method": {"name": "lattice dynamics at Γ, starting from the crystal as relaxed in MS2", "program": "VASP 6.6.1", "run_in": "MS2", "as_run": ["VASP calculated the vibrations at Γ from displacements in MS2, for the relaxed crystal."], "in_general": "The harmonic frequencies at the zone centre of the primitive cell are calculated in the ground state's own method and magnetic order, for a metal or an insulator. They leave out the longitudinal shift, anharmonicity and the rest of the zone, so they can't show that a crystal is stable. Against 15 or more crystals' measurements, r²SCAN's and HSE06's highest frequency was typically 2 or 3% off, more if soft. Our DFT code gives the force constants, or VASP the forces on displaced atoms, from which our own scripts take them. The scripts impose the crystal's symmetry and the acoustic sum rule, and find the modes."}, "notes": ["VASP calculated the vibrations at Γ from displacements in MS2, for the relaxed crystal."], "values": {"lowest_optical_vibration_at_Γ_in_cm⁻¹": 86, "highest_vibration_at_Γ_without_the_longitudinal_shift_in_cm⁻¹": 682}, "structure": {"cell": {"a": 3.08, "c": 17.751}, "sites": [["Ti", "2a", 0, 0, 0], ["Ti", "4f", "1/3", "2/3", 0.1331], ["Ge", "2b", 0, 0, 0.25], ["C", "4f", "1/3", "2/3", 0.5719]], "relaxed_in": "MS2", "starting_structure": "a calculated one from the Materials Project"}, "notes_on_the_results": {"notes": ["Optical vibrations at Γ in cm⁻¹, each with the element that has the largest share of its kinetic energy: 86 (×2, 86% Ti), 92 (×2, 89% Ge), 126 (×2, 69% Ge), 132 (86% Ti), 156 (75% Ge), 189 (×2, 83% Ti), 189 (×2, 93% Ti), 242 (66% Ge), 278 (×2, 99% Ti), 278 (94% Ti), 280 (×2, 100% Ti), 302 (71% Ti), 404 (98% Ti), 413 (94% Ti), 571 (84% C), 577 (84% C), 630 (×2, 93% C), 631 (×2, 86% C), 632 (×2, 86% C), 632 (×2, 93% C), 673 (95% C), 682 (94% C).", "Each element's frequency in cm⁻¹, if one of its atoms moved in every primitive cell, all in step, with the other atoms held, as a root mean square over sites and directions: Ti 284, Ge 149 and C 599. That leaves out the forces between an atom and its own copies, the nearest 3.1 Å away, so an atom that moved alone could be far faster. The root mean square of all the frequencies at Γ, with the three acoustic ones as zero, is 404 cm⁻¹."]}, "run_times": {"this_calculation": ["VASP, MS2 forces in one displaced cell for Γ phonons, 10 runs (12 atoms, 768 k-points): 5.5 to 18 min each on 16 vCPUs, summing to 2.2 h."]}}